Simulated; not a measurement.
{"formula": "TiCu", "space_group": "P4/nmm", "property": "surface energy and work function", "of": {"face": "(1 0 0)", "termination": "TiCu, with TiCu at 1.55 Å beneath it as cut"}, "method": {"name": "r²SCAN on a slab", "program": "dft", "known_error": "In our r²SCAN tests, work functions were 0.2 eV too low on average and up to 0.7 (37 faces of 16 crystals), and five elements' mean surface energies within 21% of measurement; compounds' are untested."}, "notes": ["The surface stress is rough: in our test on one face of a metal, it went from 0.8 to 1.9 N/m with the mesh and the thickness.", "The slab is bare and stoichiometric. A learned potential (PET-OMat) chose its cut and starting positions, from which r²SCAN relaxed it. A reconstruction may have been missed, and no other thickness was tried."], "caution": "The crystal's structure or ground state is in some doubt; see the notes after the results.", "structure": {"origin_choice": 2, "cell": {"a": 3.1, "c": 5.868}, "sites": [["Ti", "2c", 0.25, 0.25, 0.1459], ["Cu", "2c", 0.25, 0.25, 0.6092]], "relaxed_in": "r²SCAN", "starting_structure": "a measured one from the Crystallography Open Database", "slab": {"atoms": 20, "thickness_A": 15.5, "surface_cell": {"a": 3.1, "b": 5.87, "gamma": 90.0}}}, "values": {"surface_energy_J_per_m2": 2.26, "work_function_eV": 3.54, "tensile_surface_stress_averaged_over_directions_N_per_m": 2.2, "outer_atoms_move_out_from_slab_middle_A": {"Ti": -0.08, "Cu": -0.09}}, "ground_state": {"method": "r²SCAN", "program": "dft", "energy_above_hull_meV_per_atom": 0, "magnetic_order": "none"}, "notes_on_the_results": {"notes": ["The cut breaks 22.0 Ti–Cu (2.62 Å), 22.0 Ti–Ti (2.78 to 3.10 Å) and 11.0 Cu–Cu (2.54 Å) bonds per nm², for the two new faces together.", "Another cut of this face gives 2.43 J/m².", "The remaining notes are on the crystal's structure and ground state.", "Learned potentials relaxed some other structures of this formula and put them higher, and DFT didn't calculate them, so one may still be lower."]}, "run_times": {"this_property": ["The learned potential PET-OMat, first guess at the structure, which DFT may not use (4 atoms): 8 s on 4 vCPUs (AMD EPYC).", "The learned potential PET-OMat, screening and relaxations of candidate slabs, 3 runs (at most 112 atoms): from 26 s (1 face) to 89 s (14 faces) on 16 vCPUs (AMD EPYC), summing to 2.8 min.", "r²SCAN relaxation in a fixed cell, 5 runs (cell with vacuum): from 24 s (12 atoms, 144 k-points, 4 steps) to 14 min (48 atoms, 36 k-points, 5 steps) on 16 vCPUs, summing to 34 min.", "r²SCAN single point, 6 runs: from 22 s (4 atoms, 3,888 k-points) to 80 s (8 atoms, 2,160 k-points) on 4 vCPUs (AMD EPYC), summing to 5.4 min.", "r²SCAN single point, 4 runs (cell with vacuum): from 30 s (20 atoms, 180 k-points) to 7.5 min (48 atoms, 90 k-points) on 16 vCPUs (AMD EPYC), summing to 14 min.", "Together these used 14 vCPU-hours.", "These runs were for 5 cuts of its faces together."]}}